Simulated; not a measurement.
{"material": "amorphous SiO₂/largely crystalline HfO₂ with an oxide layer of 75% Y and 25% Gd", "family": "dipole layers between amorphous silica and largely crystalline hafnia", "design": {"dopant": "Y", "codopant": "Gd", "share": 25}, "added_cations_1e14_per_cm2": {"Gd": 1.81, "Y": 5.44}, "method": "Learned potentials made this structure. NEP89 quenched the two films, and PET-MAD relaxed them, and then, with every mass set to 25 u, melted the middle of the stack at 5000 K, held it at 3200 K for 4.5 ps, cooled it to 1400 K in 9 ps and then to 100 K, and relaxed it. r²SCAN in VASP at 420 eV (PAW, Γ point, dipole correction) then relaxed it for up to 12 steps, towards 0.12 eV/Å. Atoms tagged 0 stayed where the potentials put them, and those tagged 2 moved as one body. A threshold shift is the vacuum step of a blank, which is the same stack with a layer of HfO₂, less this stack's. The learned potential is poor for open 4f shells, so it melted Y in place of Gd, and only the DFT relaxation tells the two apart. There Gd is trivalent, with its 4f electrons held in the core, so their levels are left out of the gap. Our DFT code has no PAW file of Eu, Gd or Yb with 4f in the core, so VASP calculated these cells. The undoped ones are our DFT code's.", "check_against_measurements": "This method missed its check: for six elements, differences between mean shifts were 0.32 V off, where 0.25 was allowed and predicting no change gives 0.44. That supports a large change's direction, and not its size. The other quantities are unchecked. Measured with Gd alone, in other stacks: about −0.35 V from a cap of unknown dose, though +0.11 V without the gate's silicon overlayer (Caraveo-Frescas et al., Applied Physics Letters, 2012). Measured with Y alone, in other stacks: −0.14 V for 0.1 nm of its oxide, and −0.22 V for 0.7 nm (Zheng et al., IEEE Transactions on Electron Devices, 2022).", "limits": "There is no silicon channel, gate metal or fixed charge, and the layer was put at the interface by hand. The potentials have no explicit long-range electrostatics. PET-MAD's energies favour large dipoles more than r²SCAN's do, so it probably exaggerates differences between layers. The slab's free faces can set its gap. The melt's height is fixed by an assumed volume for each oxide, which the added thickness mostly repeats.", "note": "This is one small glass. Its step scatters from glass to glass by 0.6 to 1.2 V, depending on the layer, so only the mean of many is a prediction. A state's shares are of its weight inside VASP's PAW spheres, and another division would give other shares.", "zero_of_the_shifts": "The blank only adds HfO₂ to HfO₂, which should shift nothing, yet its vacuum step lies 0.26 ± 0.05 V from that of the stack with no layer, for an unknown cause. So the zero of these shifts is unsure by about that much, and those from the blank were mostly more negative than the measured ones.", "threshold_shift_of_all_cells_V": {"mean": -0.417, "standard_error": 0.066, "cells": 128, "mean_from_the_stack_with_no_layer": -0.152}, "r2SCAN": {"vacuum_step_hafnia_less_silica_eV": -1.79, "slab_gap_eV": 4.14, "highest_filled_state_shares": {"O": 0.94, "Si": 0.01, "Hf": 0.0, "Y": 0.05, "Gd": 0.0}, "lowest_empty_state_shares": {"O": 0.14, "Si": 0.0, "Hf": 0.85, "Y": 0.0, "Gd": 0.0}, "threshold_shift_V": -0.209, "largest_force_left_eV_per_angstrom": 0.257, "dopants": {"Gd": {"effective_coordination_number": 5.64, "oxygen_bond_angstrom": 2.285, "share_of_its_oxygens_on_Si": 0.2, "share_of_its_oxygens_on_Hf": 0.7}, "Y": {"effective_coordination_number": 5.2, "oxygen_bond_angstrom": 2.232, "share_of_its_oxygens_on_Si": 0.23, "share_of_its_oxygens_on_Hf": 0.73}}, "Si_O_Si_bridges": 45, "oxygens_on_one_Si": 6, "O_O_bonds": 0}, "HSE06_on_that_structure": {"slab_gap_eV": 5.337}, "structure_from_the_learned_potentials": {"cell_angstrom": [10.5, 10.5, 29.0], "elements": "O O O O Si O O Si O O O Si O O Si O O Si O O O O O O O O O O Si O Si O Si O O Si O Si O O O O Si O Si O O Si O O Si Si Si O O Si O O O O O Si Si O Si Si O Si Si Si O O O O O O O O O O O Hf Hf O Hf Hf O O O O O O O O O O O O O Hf O Hf O Hf O O O Hf O O O O Hf O O O O O Hf O Hf O Hf Hf Hf Hf Hf Hf Hf Hf O O O Hf Hf O O Hf O O O Hf O Hf O Y Y Gd O O O O O Y O Y Gd O O O O O Y Y", "tags": "10111101010011110011001101001001100010001001010101010111000000010100100111211111222121211122212122222212121112221111221211211111212212222222111211111111111111111111", "positions_angstrom": [[1.34, 1.825, 9.912], [8.316, 8.392, 5.336], [4.984, 6.931, 11.016], [1.548, 0.304, 12.215], [0.708, 1.391, 11.357], [8.558, 4.656, 12.14], [6.318, 6.711, 5.157], [4.397, 2.496, 11.482], [1.421, 1.264, 5.411], [6.608, 0.546, 10.198], [6.534, 1.057, 5.836], [5.37, 5.598, 5.849], [4.557, 9.486, 10.182], [4.204, 5.019, 9.422], [10.06, 9.587, 10.376], [0.029, 2.768, 12.021], [9.181, 1.003, 5.477], [1.27, 0.757, 8.708], [7.396, 10.334, 12.702], [7.873, 2.26, 11.745], [0.269, 9.429, 5.612], [5.67, 9.144, 5.644], [0.343, 5.838, 12.173], [3.129, 5.525, 11.916], [2.613, 5.385, 7.452], [8.506, 7.084, 12.733], [7.86, 4.992, 8.013], [8.038, 2.604, 7.194], [4.41, 5.353, 11.008], [3.978, 0.631, 5.612], [2.709, 4.539, 6.068], [9.203, 6.144, 10.053], [3.877, 8.064, 10.504], [3.137, 3.019, 6.365], [5.168, 0.045, 7.909], [8.206, 8.943, 8.236], [0.889, 9.804, 9.411], [0.126, 0.5, 5.995], [1.202, 4.577, 5.476], [2.591, 0.856, 7.781], [2.936, 2.689, 12.104], [9.595, 8.329, 7.658], [6.825, 8.054, 5.918], [3.332, 7.445, 9.069], [2.78, 1.459, 6.28], [4.332, 1.684, 10.02], [8.992, 4.563, 5.674], [9.361, 6.12, 11.715], [10.44, 6.802, 5.683], [5.434, 1.562, 12.376], [10.389, 5.257, 6.156], [1.509, 9.138, 12.403], [3.793, 6.082, 8.293], [0.076, 8.705, 11.645], [9.306, 3.602, 9.811], [6.859, 0.988, 11.76], [3.939, 5.173, 5.18], [8.042, 10.459, 7.671], [7.034, 8.044, 7.547], [0.086, 0.824, 7.607], [4.993, 6.322, 7.25], [9.786, 8.22, 6.042], [7.77, 4.099, 6.664], [8.638, 9.03, 9.802], [9.235, 4.966, 8.883], [5.134, 0.342, 9.525], [6.305, 4.276, 6.005], [5.329, 0.082, 6.286], [9.029, 3.276, 11.384], [7.97, 1.132, 6.559], [10.423, 5.112, 7.791], [2.726, 8.424, 11.598], [7.39, 5.121, 18.04], [2.141, 1.238, 18.588], [5.799, 6.982, 23.789], [9.933, 6.951, 20.067], [4.735, 3.477, 20.177], [7.231, 0.004, 19.597], [4.63, 10.439, 20.175], [4.776, 8.621, 18.321], [8.562, 1.73, 22.026], [1.842, 8.727, 23.415], [4.428, 10.479, 22.316], [7.221, 3.406, 19.948], [9.676, 3.48, 22.316], [6.062, 5.224, 19.659], [5.84, 5.225, 21.833], [1.793, 3.523, 19.884], [4.08, 7.166, 16.359], [10.043, 4.959, 18.027], [8.241, 6.976, 23.841], [2.989, 10.478, 23.839], [3.313, 5.229, 22.027], [5.655, 4.863, 14.768], [0.548, 6.98, 23.787], [7.227, 2.071, 17.608], [5.799, 3.478, 23.79], [0.592, 8.726, 21.83], [2.99, 3.478, 23.843], [1.841, 5.228, 23.415], [8.241, 10.478, 23.839], [7.094, 8.727, 23.416], [1.942, 6.932, 19.846], [1.842, 1.726, 23.415], [2.094, 5.347, 17.797], [0.59, 5.229, 21.829], [10.376, 10.473, 20.224], [0.623, 8.627, 19.671], [7.196, 6.981, 19.874], [3.312, 1.73, 22.026], [8.564, 8.728, 22.026], [8.561, 5.229, 22.025], [0.797, 5.228, 19.676], [4.803, 1.588, 18.224], [4.661, 5.266, 18.095], [9.582, 9.974, 15.585], [8.24, 3.48, 23.842], [5.84, 1.72, 21.833], [3.448, 6.953, 18.46], [0.589, 1.719, 21.831], [4.084, 5.145, 15.818], [9.905, 8.89, 18.144], [7.092, 1.726, 23.417], [6.219, 8.722, 19.753], [3.604, 10.393, 18.344], [0.494, 5.296, 16.165], [0.554, 1.826, 19.691], [8.534, 3.473, 18.429], [4.427, 3.479, 22.319], [6.125, 1.697, 19.742], [2.99, 6.978, 23.84], [5.84, 8.726, 21.832], [2.146, 8.886, 18.197], [9.678, 10.479, 22.314], [7.093, 5.228, 23.417], [3.312, 8.728, 22.026], [0.549, 3.48, 23.785], [4.428, 6.98, 22.316], [5.8, 10.479, 23.788], [0.549, 10.478, 23.787], [9.809, 3.526, 20.161], [5.711, 8.646, 16.337], [9.372, 4.709, 15.244], [9.678, 6.979, 22.314], [5.194, 3.973, 11.441], [1.726, 4.375, 12.828], [0.902, 9.008, 16.031], [8.468, 0.042, 17.435], [9.816, 0.595, 10.949], [4.652, 6.883, 20.152], [9.817, 1.85, 18.11], [4.214, 10.279, 16.411], [7.172, 8.566, 17.756], [7.622, 5.562, 14.21], [1.418, 8.821, 13.963], [8.673, 6.96, 18.143], [8.282, 9.05, 14.043], [6.948, 7.58, 15.109], [6.781, 10.31, 15.762], [3.958, 3.211, 16.315], [2.164, 5.019, 14.982], [10.467, 7.116, 16.251], [5.513, 1.639, 16.132], [3.384, 3.34, 18.453]]}, "structure_after_r2SCAN": {"cell_angstrom": [10.5, 10.5, 29.0], "elements": "O O O O Si O O Si O O O Si O O Si O O Si O O O O O O O O O O Si O Si O Si O O Si O Si O O O O Si O Si O O Si O O Si Si Si O O Si O O O O O Si Si O Si Si O Si Si Si O O O O O O O O O O O Hf Hf O Hf Hf O O O O O O O O O O O O O Hf O Hf O Hf O O O Hf O O O O Hf O O O O O Hf O Hf O Hf Hf Hf Hf Hf Hf Hf Hf O O O Hf Hf O O Hf O O O Hf O Hf O Y Y Gd O O O O O Y O Y Gd O O O O O Y Y", "tags": "10111101010011110011001101001001100010001001010101010111000000010100100111211111222121211122212122222212121112221111221211211111212212222222111211111111111111111111", "positions_angstrom": [[1.377, 1.794, 9.927], [8.316, 8.392, 5.336], [5.08, 6.974, 10.924], [1.606, 0.228, 12.189], [0.743, 1.303, 11.35], [8.714, 4.582, 12.08], [6.318, 6.711, 5.157], [4.559, 2.533, 11.407], [1.421, 1.264, 5.411], [6.697, 0.568, 10.101], [6.534, 1.057, 5.836], [5.37, 5.598, 5.849], [4.624, 9.544, 10.203], [4.086, 5.061, 9.507], [10.079, 9.535, 10.345], [0.104, 2.695, 11.991], [9.181, 1.003, 5.477], [1.27, 0.757, 8.708], [7.448, 10.249, 12.55], [7.961, 2.22, 11.709], [0.269, 9.429, 5.612], [5.67, 9.144, 5.644], [0.485, 5.842, 11.935], [3.484, 5.52, 12.216], [2.613, 5.385, 7.452], [8.576, 6.941, 12.664], [7.86, 4.992, 8.013], [8.038, 2.604, 7.194], [4.553, 5.39, 11.045], [3.978, 0.631, 5.612], [2.709, 4.539, 6.068], [9.172, 6.148, 10.01], [3.963, 8.098, 10.418], [3.137, 3.019, 6.365], [5.168, 0.045, 7.909], [8.206, 8.943, 8.236], [0.902, 9.785, 9.385], [0.126, 0.5, 5.995], [1.202, 4.577, 5.476], [2.591, 0.856, 7.781], [3.108, 2.7, 12.037], [9.595, 8.329, 7.658], [6.825, 8.054, 5.918], [3.399, 7.504, 8.995], [2.78, 1.459, 6.28], [4.447, 1.747, 9.948], [8.992, 4.563, 5.674], [9.454, 6.063, 11.63], [10.44, 6.802, 5.683], [5.548, 1.555, 12.312], [10.389, 5.257, 6.156], [1.575, 9.05, 12.318], [3.793, 6.082, 8.293], [0.113, 8.649, 11.602], [9.377, 3.577, 9.766], [6.951, 0.953, 11.668], [3.939, 5.173, 5.18], [8.042, 10.459, 7.671], [7.034, 8.044, 7.547], [0.086, 0.824, 7.607], [4.993, 6.322, 7.25], [9.786, 8.22, 6.042], [7.77, 4.099, 6.664], [8.641, 9.002, 9.803], [9.235, 4.966, 8.883], [5.198, 0.373, 9.491], [6.305, 4.276, 6.005], [5.329, 0.082, 6.286], [9.132, 3.202, 11.326], [7.97, 1.132, 6.559], [10.423, 5.112, 7.791], [2.773, 8.37, 11.48], [7.411, 4.732, 17.682], [2.162, 0.825, 18.233], [5.878, 6.569, 23.407], [9.981, 6.548, 19.725], [4.788, 3.066, 19.803], [7.241, -0.38, 19.269], [4.666, 10.043, 19.813], [4.782, 8.229, 17.994], [8.64, 1.318, 21.645], [1.92, 8.315, 23.033], [4.507, 10.066, 21.934], [7.269, 3.023, 19.59], [9.754, 3.068, 21.934], [6.102, 4.826, 19.286], [5.919, 4.813, 21.451], [1.816, 3.111, 19.514], [4.095, 6.768, 16.054], [10.053, 4.596, 17.735], [8.32, 6.564, 23.459], [3.068, 10.066, 23.458], [3.391, 4.816, 21.646], [5.779, 4.436, 14.591], [0.627, 6.568, 23.405], [7.231, 1.712, 17.284], [5.878, 3.065, 23.409], [0.67, 8.314, 21.448], [3.068, 3.065, 23.461], [1.92, 4.815, 23.033], [8.319, 10.065, 23.458], [7.172, 8.315, 23.035], [1.983, 6.534, 19.509], [1.92, 1.314, 23.034], [2.096, 4.961, 17.503], [0.668, 4.816, 21.447], [10.408, 10.069, 19.848], [0.663, 8.211, 19.332], [7.22, 6.578, 19.517], [3.391, 1.317, 21.645], [8.642, 8.315, 21.644], [8.64, 4.817, 21.643], [0.845, 4.83, 19.333], [4.824, 1.188, 17.856], [4.682, 4.861, 17.727], [9.625, 9.658, 15.341], [8.319, 3.067, 23.461], [5.918, 1.308, 21.451], [3.477, 6.553, 18.127], [0.668, 1.307, 21.449], [4.136, 4.759, 15.5], [9.948, 8.472, 17.814], [7.171, 1.314, 23.035], [6.25, 8.327, 19.388], [3.64, 10.005, 17.994], [0.502, 4.896, 15.906], [0.587, 1.426, 19.325], [8.566, 3.099, 18.074], [4.505, 3.067, 21.938], [6.157, 1.332, 19.359], [3.068, 6.565, 23.459], [5.919, 8.314, 21.451], [2.184, 8.489, 17.891], [9.757, 10.067, 21.932], [7.171, 4.816, 23.036], [3.391, 8.316, 21.644], [0.628, 3.068, 23.403], [4.506, 6.568, 21.934], [5.878, 10.067, 23.407], [0.627, 10.066, 23.405], [9.851, 3.116, 19.804], [5.684, 8.264, 16.036], [9.379, 4.251, 15.053], [9.757, 6.566, 21.932], [5.39, 3.99, 11.329], [1.826, 4.346, 12.61], [0.898, 8.627, 15.84], [8.47, -0.319, 17.154], [9.846, 0.538, 10.939], [4.695, 6.466, 19.789], [9.85, 1.494, 17.757], [4.22, 9.883, 16.076], [7.174, 8.178, 17.44], [7.684, 5.25, 14.064], [1.575, 8.65, 13.848], [8.692, 6.578, 17.804], [8.254, 8.836, 13.844], [6.911, 7.217, 14.863], [6.782, 9.925, 15.468], [3.944, 2.828, 15.956], [2.162, 4.665, 14.758], [10.439, 6.705, 15.906], [5.503, 1.275, 15.736], [3.402, 2.925, 18.093]]}, "run_times": ["melt and quench of 2 cells with the learned potential PET-MAD, 64 runs (164 atoms): 2,762 to 4,802 s each on 4 vCPUs (AMD EPYC, Intel Xeon).", "r²SCAN relaxation in VASP, 128 runs (164 atoms): 996 to 7,577 s each on 16 vCPUs (AMD EPYC, Intel Xeon).", "HSE06 single point in VASP, 4 runs (164 atoms): 1,537 to 2,194 s each on 16 vCPUs (AMD EPYC, Intel Xeon)."]}